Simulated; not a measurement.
{"formula": "Cu2HgGeTe2S2", "space_group": "Fmm2", "property": "Seebeck coefficient against doping and temperature", "of": {"carriers": "electrons"}, "method": {"name": "Boltzmann equation at a constant relaxation time, on HSE06's bands with spin–orbit coupling", "program": "The DFT code and BoltzTraP2 26.3.1", "known_error": "In our tests on five undoped semimetals at 300 K, it had the wrong sign in two, and missed the measured coefficients by 8 to 79 μV/K, while it gave another, Fe₂VAl, a false gap of about 1 eV. In later tests with the DFT code on ScAs and WSi₂, whose bands overlap by over 1 eV, it had the right signs, and missed their small coefficients by up to 7 μV/K. In our tests on 16 doped crystals with gaps under 1 eV in r²SCAN, it missed 66 measured coefficients by 20 μV/K in the median, and nine in ten by under 70. Our tests had bands that were fitted to HSE06's levels at fewer k-points."}, "notes": ["The undoped values hang on the gap, and the coefficient above all on the assumption that electrons and holes have the same relaxation time. At 300 K they hold only for a perfect crystal, since a real one's defects can outnumber so few carriers.", "Each mass is that of one parabolic band with as many electrons and the same conductivity or Seebeck coefficient. Those are of the electrons alone, and count the undoped crystal's own among them.", "The values without an axis are for grains of all orientations side by side.", "While one sign of carrier conducts, the coefficient depends on how the relaxation time changes with energy, and not on its length. The second set of values has scattering in proportion to the density of states, which in doped crystals missed measurements by more, nearly always falling short, and sometimes had the wrong sign.", "Doping only moves the Fermi level in the static crystal's bands, which is crude at 10²¹ per cm³. Phonon drag and polarons are left out, and whether the crystal can be so doped or so heated isn't calculated.", "The remaining notes are on the crystal's structure and ground state.", "r²SCAN puts Cu's and Ag's filled d levels too high, so such a compound's gap is typically 0.6 to 1.1 eV too narrow, and can close."], "caution": "Some of these results are doubtful; see the notes after them.", "structure": {"cell": {"a": 8.285, "b": 8.332, "c": 11.199}, "sites": [["Cu", "8b", 0.25, 0.25, 0], ["Hg", "4a", 0, 0, 0.2197], ["Ge", "4a", 0, 0, 0.7109], ["Te", "8c", 0, 0.2322, 0.8642], ["S", "8d", 0.2231, 0, 0.5901]], "relaxed_in": "r²SCAN", "starting_structure": "a calculated one from the Open Quantum Materials Database"}, "values": {"net_doping_per_cm3": [1e+18, 1e+19, 1e+20, 1e+21], "seebeck_coefficient_microvolt_per_K": {"300 K": [-300, -132, -44, null], "600 K": [-354, -220, -86, null], "900 K": [-181, -251, -123, null]}, "seebeck_coefficient_with_scattering_by_density_of_states_microvolt_per_K": {"300 K": [-246, -81, -17, null], "600 K": [-318, -152, -36, null], "900 K": [-257, -194, -58, null]}, "seebeck_coefficient_by_axis_microvolt_per_K": {"a": {"300 K": [-303, -134, -46, null], "600 K": [-328, -224, -90, null], "900 K": [-83, -239, -129, null]}, "b": {"300 K": [-294, -126, -40, null], "600 K": [-374, -212, -79, null], "900 K": [-288, -256, -113, null]}, "c": {"300 K": [-303, -138, -46, null], "600 K": [-364, -228, -88, null], "900 K": [-216, -262, -125, null]}}, "conductivity_over_relaxation_time_1e18_per_ohm_m_s": {"300 K": [0.13, 1.2, 11, null], "600 K": [0.14, 1.2, 10, null], "900 K": [0.52, 1.2, 10, null]}, "conductivity_over_relaxation_time_by_axis_1e18_per_ohm_m_s": {"a": {"300 K": [0.14, 1.4, 13, null], "600 K": [0.16, 1.4, 12, null], "900 K": [0.69, 1.5, 12, null]}, "b": {"300 K": [0.16, 1.5, 11, null], "600 K": [0.16, 1.4, 11, null], "900 K": [0.51, 1.4, 10, null]}, "c": {"300 K": [0.087, 0.85, 8.3, null], "600 K": [0.1, 0.86, 8.1, null], "900 K": [0.37, 0.92, 7.7, null]}}, "undoped_seebeck_coefficient_microvolt_per_K": {"300 K": -287, "600 K": -187, "900 K": -144}, "undoped_seebeck_coefficient_with_scattering_by_density_of_states_microvolt_per_K": {"300 K": -582, "600 K": -353, "900 K": -261}, "undoped_seebeck_coefficient_by_axis_microvolt_per_K": {"a": {"300 K": -74, "600 K": -48, "900 K": -30}, "b": {"300 K": -566, "600 K": -365, "900 K": -280}, "c": {"300 K": -280, "600 K": -206, "900 K": -185}}, "undoped_conductivity_over_relaxation_time_1e18_per_ohm_m_s": {"300 K": 0.0004, "600 K": 0.062, "900 K": 0.48}, "undoped_conductivity_over_relaxation_time_by_axis_1e18_per_ohm_m_s": {"a": {"300 K": 0.00052, "600 K": 0.082, "900 K": 0.66}, "b": {"300 K": 0.0004, "600 K": 0.06, "900 K": 0.45}, "c": {"300 K": 0.00027, "600 K": 0.043, "900 K": 0.34}}, "undoped_carriers_of_each_sign_per_cm3": {"300 K": 2100000000000000.0, "600 K": 3.7e+17, "900 K": 3.2e+18}, "fermi_level_above_the_conduction_band_bottom_eV": {"300 K": [-0.02, 0.07, 0.28, null], "600 K": [-0.1, 0.03, 0.26, null], "900 K": [-0.11, -0.02, 0.24, null]}, "conductivity_mass_in_electron_masses": {"300 K": [0.22, 0.23, 0.26, null], "600 K": [0.23, 0.24, 0.27, null], "900 K": [0.25, 0.25, 0.28, null]}, "seebeck_mass_in_electron_masses": {"300 K": [0.22, 0.24, 0.32, null], "600 K": [0.25, 0.27, 0.32, null], "900 K": [0.29, 0.29, 0.33, null]}, "highest_power_factor_over_relaxation_time_1e10_W_per_m_K2_s": {"300 K": 2.4, "600 K": 7.9, "900 K": 15}, "doping_at_that_power_factor_per_cm3": {"300 K": 3e+19, "600 K": 6e+19, "900 K": 1e+20}, "seebeck_coefficient_at_that_power_factor_microvolt_per_K": {"300 K": -79, "600 K": -110, "900 K": -117}, "with_a_coefficient_of_at_least_100_microvolt_per_K": {"highest_power_factor_over_relaxation_time_1e10_W_per_m_K2_s": {"300 K": 2.3}, "doping_at_that_power_factor_per_cm3": {"300 K": 2e+19}, "seebeck_coefficient_at_that_power_factor_microvolt_per_K": {"300 K": -100}}, "gap_of_these_bands_eV": 0.4}, "ground_state": {"method": "r²SCAN", "program": "dft", "energy_above_hull_meV_per_atom": 81, "magnetic_order": "none"}, "notes_on_the_results": {"notes": ["HSE06's levels were calculated at every k-point. A rough fit to them, from r²SCAN's bands, served only to choose the first of those k-points.", "The bands have a gap of 0.40 eV, against an overlap of 0.09 eV in r²SCAN with spin–orbit coupling. HSE06 was made self-consistent on a thin k-mesh, which can widen a narrow gap by about 0.05 eV.", "Within 0.3 eV of their bottom, the conduction bands have minima at the zone-boundary point k = (1, 0, 0) (one valley) and at Γ (one valley, 0.12 eV higher). Here k is in the reciprocal axes of the conventional cell. Valleys with a barrier of under 15 meV between them count as one. Where two bands cross, the interpolation can make the crossing look like a valley.", "The sums count the calculated bands' states within 1.2 eV of the band edges, with BoltzTraP2's limit on the Fermi function's argument (fd._FD_XMAX) set to 60. For the second set, our script finds the mean squared velocity at each energy in bins of 0.005 meV, on up to eight randomly shifted k-meshes.", "BoltzTraP2 interpolated the bands from 255 k-points that symmetry leaves distinct, and misses further points near the edges by about 1 meV. As a check, the sums were repeated with those further points in the interpolation, with other random shifts. That changes the given tables of Seebeck coefficients and conductivities by 1% or less, with a coefficient's size taken as at least 86 μV/K and at most 500.", "If the real crystal has a gap, even HSE06 may leave it too narrow or closed, since the structure was relaxed without one, which can move the bonds that set it.", "The undoped crystal's own electrons and holes change the coefficient by 10 μV/K or more up to 10¹⁸ per cm³ at 600 K and up to 10¹⁹ at 900 K, and the second set's often at heavier doping and lower temperature too. Those values hang on the gap, and on giving electrons and holes the same relaxation time.", "A null Seebeck coefficient at one doping is where the Fermi level would lie over 0.5 eV beyond the gap, which wasn't calculated.", "The highest power factor is sought among the dopings of 10¹⁷ to 10²¹ per cm³ that give the coefficient the carriers' own sign, and leave the Fermi level within 0.5 eV of the gap. At 300 K its coefficient is under 100 μV/K in size, so the carriers' own conduction of heat would leave a poor thermoelectric."]}, "run_times": {"this_property": ["r²SCAN+SOC single point with band energies, 9 runs (8 atoms, 245 k-points): from 18 s (bands at 5 k-points) to 50 s (bands at 122 k-points) on 16 vCPUs (AMD EPYC), summing to 4.7 min.", "Gaussian-process model of a hybrid's correction to the bands, 4 runs: 2 s each on 4 vCPUs (Intel Xeon), summing to 8 s.", "HSE06+SOC single point with band energies, 3 runs (8 atoms, 16 k-points, light settings): from 2.0 min (bands at 16 k-points) to 2.1 min (bands at 20 k-points) on 16 vCPUs (AMD EPYC), summing to 6.1 min.", "HSE06+SOC single point with band energies, 3 runs (8 atoms, 16 k-points, light settings): from 2.3 min (bands at 10 k-points) to 38 min (bands at 147 k-points) on 16 vCPUs (Intel Xeon), summing to 74 min.", "BoltzTraP2, band interpolation and Boltzmann transport, 2 runs (8 atoms, 8 bands): 15 s (255 irreducible k-points) and 25 s (283 irreducible k-points) on 4 vCPUs (Intel Xeon).", "BoltzTraP2, band interpolation and search for valleys (8 atoms, 8 bands, 255 irreducible k-points): 11 s on 4 vCPUs (Intel Xeon).", "Together these used 23 vCPU-hours."]}}